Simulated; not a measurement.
{"formula": "Fe2RuZnC", "space_group": "P4/mmm", "property": "magnetic ground state among collinear orders", "method": {"name": "r²SCAN", "program": "dft", "known_error": "On metals of V to Ni other than oxides and halides in our tests, it told rightly whether a magnet has a net moment or is an antiferromagnet in 82 of 96, made strong magnets' net moments 14% too large on average, and gave moments to 13 of 22 that have no magnetic order. Its competing phases and elements may have used any of our builds. Put on one zero, their energies agreed within 0.13 meV per atom in nine of ten, but about one magnetic run in fifty ended in another state."}, "notes": ["The moments are spins alone, and a site's is that within a sphere whose radius is about 0.4 of its atom's shortest bond.", "r²SCAN puts the magnetic metals Cr, Fe and Co too low in energy beside many of their compounds, so one that has been made can seem unstable, most of all where that element is among its competing phases.", "Plain r²SCAN's moments in the antiferromagnetic metals that we tested were about right where the measured ones are large, but 1 to 2 μB too high where those are about 2 μB or less. Plain r²SCAN also gives moments, small or large, to many metals that have no magnetic order."], "caution": "Some of these results are doubtful; see the notes after them.", "values": {"magnetic_order": "antiferromagnetic", "kind_of_order_is_decided_in_this_method": true, "net_moment_μB_per_formula_unit": 0.0, "site_moments_μB": {"Fe": [2.32, -2.32], "C": [0.07, -0.07, 0.0]}, "list_of_orders": [{"order": "the ground state's order (spins opposed in half of the Fe–Fe pairs at 2.69 Å, all of the other Fe–Fe pairs at 3.81 Å, none of the bridged Fe–Fe pairs at 3.81 Å and all of the Fe–Fe pairs at 4.00 Å)", "energy_meV_per_magnetic_atom": -33}, {"order": "spins opposed in half of the Fe–Fe pairs at 2.69 Å, all of the other Fe–Fe pairs at 3.81 Å, all of the bridged Fe–Fe pairs at 3.81 Å and none of the Fe–Fe pairs at 4.00 Å", "energy_meV_per_magnetic_atom": -4.5}, {"order": "spins opposed in none of the Fe–Fe pairs at 2.69 Å, none of the other Fe–Fe pairs at 3.81 Å, none of the bridged Fe–Fe pairs at 3.81 Å and all of the Fe–Fe pairs at 4.00 Å", "energy_meV_per_magnetic_atom": -2.9}, {"order": "parallel spins", "energy_meV_per_magnetic_atom": 0}, {"order": "spins opposed in all of the Fe–Fe pairs at 2.69 Å, none of the other Fe–Fe pairs at 3.81 Å, none of the bridged Fe–Fe pairs at 3.81 Å and all of the Fe–Fe pairs at 4.00 Å", "energy_meV_per_magnetic_atom": 44}]}, "structure": {"cell": {"a": 3.822, "c": 4.006}, "sites": [["Fe", "2e", 0, 0.5, 0.5], ["Ru", "1a", 0, 0, 0], ["Zn", "1c", 0.5, 0.5, 0], ["C", "1b", 0, 0, 0.5]], "relaxed_in": "r²SCAN", "starting_structure": "a calculated one from the Alexandria database"}, "ground_state": {"method": "r²SCAN", "program": "dft", "energy_above_hull_meV_per_atom": 135}, "notes_on_the_results": {"notes": ["By their coarse meshes of k-points, the list's energies can be several meV off.", "Spins are opposed in half of the Fe–Fe pairs at 2.70 Å and in half at 3.82 Å.", "This is the lowest state found from 14 collinear starts. The list's distances and energies, per Fe, are from rougher runs with fewer k-points, on the structure relaxed from parallel spins. With the two compared states relaxed and with the full k-points, this state lies 40 meV per Fe below parallel spins. The list leaves out further states, from +22 up.", "In its magnetic order, a distortion shifts atoms by up to 0.02 Å, which is averaged out in the structure that is given."]}}